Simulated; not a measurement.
{"formula": "Li3AlN2", "space_group": "Ia-3", "property": "point defect", "of": {"defect": "Tm on Li's site"}, "method": {"name": "r²SCAN supercell at one k-point, searched from several starting structures in PBEsol, corrected for its size, and set against HSE06's band edges, with the 4f electrons of Tm held in the core, as many as Tm³⁺ has", "program": "VASP 6.6.1, with our DFT code for the band edges and the permittivity, and pydefect 0.10.1 for the correction", "known_error": "This sort of defect wasn't checked systematically, but donors' levels deeper than 0.1 eV were 0.4 eV from measured ones on average, and anion vacancies' 0.6 eV; any level at which the 4f shell of Tm gains or loses an electron is missing, and so is any charge that needs one; formation energies were 0.5 eV off for Schottky and Frenkel pairs, nearly all in halides, and a like calculation of neutral oxygen vacancies was 0.8 eV off."}, "notes": ["Aligned by the mean electrostatic potential, HSE06's valence-band top lies 0.64 eV below r²SCAN's, and its conduction-band bottom 0.07 eV below r²SCAN's, whose gap is 3.57 eV with the supercell's settings. Unless it is said below, a deep level stays put while those edges move, so its depth changes by that edge's shift.", "The 4f electrons of Tm are held in the core, so any band edge, level or trapping that they would bring is left out.", "The remaining notes are on the crystal's structure and ground state.", "The gap in r²SCAN is typically 20 to 30% too narrow, by our tests."], "caution": "Some of these results are doubtful; see the notes after them.", "values": {"host_band_gap_eV": 4.15, "stable_charges": [2, 1], "further_charges_may_be_stable": true, "transition_levels": [{"charges": "+2/+1", "above_valence_band_eV": null, "below_conduction_band_eV": null}], "formation_energy_with_fermi_level_at_valence_band_top_eV": {"+2": -1.42, "+1": null}, "formation_energy_with_fermi_level_in_mid_gap_eV": 2.73, "growth_for_these_energies": {"favours_the_defect": "most", "chemical_potentials_from_elements_at_0_K_eV": {"Tm": -1.56, "Li": 0.0}, "in_equilibrium_with": ["elemental Li", "solid AlN from the Materials Project", "solid TmN from the Materials Project"]}, "unpaired_electrons_outside_4f_shells": {"+2": 0, "+1": 1}}, "structure": {"cell": {"a": 9.425}, "sites": [["Li", "48e", 0.1112, 0.1515, 0.3757], ["Al", "16c", 0.1154, 0.1154, 0.1154], ["N", "8a", 0, 0, 0], ["N", "24d", 0.217, 0, 0.25]], "relaxed_in": "r²SCAN", "starting_structure": "a measured one from the Crystallography Open Database"}, "ground_state": {"method": "r²SCAN", "program": "our DFT code", "energy_above_hull_meV_per_atom": 0, "magnetic_order": "none"}, "notes_on_the_results": {"notes": ["Charges from +2 to −4 were calculated, in a supercell of 96 atoms whose images lie 9.4 Å apart. There, at one mean-value k-point, away from Γ, VASP relaxed 28 defect structures with PBEsol, and then, with r²SCAN, the best at each charge that the defect held. A relaxation stops, often at its first step in the second functional, once it is predicted to gain under 4 meV more in the first or 8 meV in the second, and that gain is counted. One that runs out of steps may have up to 50 meV left. The size correction (after Kumagai and Oba) uses a static permittivity of 9.0.", "It isn't known whether the defect can turn negative.", "At a charge of +2, it has 4 N at 2.15 to 2.24 Å and 4 Li at 2.45 to 2.55 Å, where Li had 4 N at 2.05 to 2.15 Å, 4 Li at 2.26 Å and 1 Al at 2.48 Å (of which 1 Al is now 2.78 Å away), and lies 0.3 Å off the site. At a charge of +1 the defect has the localised electron. 52% of its orbital is on one Tm. The Tm's 5 bonds to N, of 2.15 to 3.18 Å, change by between −0.04 and +0.09 Å.", "The following capture's numbers are only for information, and aren't settled, since the energy of one of its two charges isn't. At a charge of +1 the defect can capture a hole from the valence-band top, which frees 3.23 eV. The atoms then move, by 1.4 amu^½ Å in mass-weighted distance, and give 0.63 eV to phonons, so the emission peaks at 2.60 eV. Of that relaxation, 0.26 eV is the correction for the cell's size, mostly for the ions' polarisation beyond it. The motion and its forces are only those within the cell. By the forces that set off that motion, the phonons' mean energy is 76 meV, and so the Huang–Rhys factor is 8.4. That makes the band 0.52 eV wide at half its height in the cold, and 0.54 eV at 300 K. The two states' parabolas cross 2.7 eV up, which is the classical barrier to capture without light. Any error in HSE06's gap passes into these energies.", "These further numbers aren't settled. By r²SCAN's own states, at +2, +1, 0, −1, −2, −3 and −4, without the trapped one, (+1/0) lies 0.03 eV inside the conduction band.", "At a charge of +1 the electron is loosely trapped. In our tests such ones came out up to 1.1 eV deeper than in HSE06, so that charge's energy and levels aren't settled. Whether a charge more negative than +1 is stable isn't known, since that turns on an energy that this method can't give.", "These numbers aren't settled, and are only for information. With the Fermi level at the valence-band top, the formation energy came out at 1.81 eV at a charge of +1, 5.89 eV or less at 0 and 10.93 eV at −1. A bound isn't a run's energy, but that of the next charge with a weakly bound carrier added. A localised carrier's energy is from an orbital of the distorted cell without it, and moves with its band edge from r²SCAN to HSE06. Counted from the valence-band top, the runs put the level (+2/+1) at 3.23 eV.", "N₂ is taken as no richer than at 1000 K and 1 bar, and all else is at 0 K. With the Fermi level less than 0.71 eV above the valence-band top its energy is below zero, so it would form until it had pushed the Fermi level back.", "Only the nearest neighbours are listed, so longer bonds may be left out. HSE06 often makes so wide a gap too narrow, by a few tenths of an eV or, in the widest, by over 2 eV, so levels may lie further from one edge or both than is given, and one just inside the true gap may be missed. The edges' error also passes into the formation energies of charged states, and of those with a shallow or localised carrier."]}, "run_times": {"this_property": ["Our DFT code, r²SCAN single point (48 atoms, 3×3×3 k-mesh): 11 s on 4 vCPUs (Intel Xeon Platinum 8488C).", "Our DFT code, HSE06 single point with band energies (48 atoms, 3×3×3 k-mesh, bands at 2 k-points): 88 s on 16 vCPUs (Intel Xeon).", "Our DFT code, r²SCAN single point with band energies (48 atoms, 4×4×4 k-mesh, bands at 4 k-points): 7 s on 16 vCPUs (Intel Xeon).", "Our DFT code, r²SCAN DFPT Γ-point phonons, permittivity and Born charges with their ground state (48 atoms, 3×3×3 k-mesh, further k-points of its own for the field's response): 2.5 min on 4 vCPUs (Intel Xeon 6975P-C).", "pydefect, finite-size charge corrections, 38 runs: 1 to 7 s each on 4 vCPUs, summing to 95 s.", "Its runs, timed or not, include those on the perfect crystal, and any on an element, but not those behind its hull of competing phases."]}}